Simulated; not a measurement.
{"formula": "Ba2YWO6", "space_group": "C2/m", "property": "electric field gradients and quadrupole couplings", "method": {"name": "r²SCAN+U (U = 3 eV on W)", "program": "dft", "known_error": "In our tests on 74 crystals, none a known magnet or with a U, 83 quadrupole couplings lay typically 10% from the measured ones, but small ones can be far off, and in four salts with nearly degenerate d orbitals Fe's Mössbauer splittings were mostly 1.6 to 3 times too large."}, "notes": ["The gradients are for atoms at rest. Vzz is the tensor's principal value of largest size. A coupling is the size of eQVzz/h, for the isotope's tabulated quadrupole moment Q (Stone, IAEA, INDC(NDS)-0833, 2021). A site's number counts its element's sites in the structure's order.", "Spin–orbit coupling is left out, which can move the gradients at and beside W. In our tests it moved some heavy elements' by next to nothing, and Bi's in Bi₂Se₃ by over half.", "We haven't compared a gradient at W with measurement, so the known error doesn't cover it.", "The gradients are those of the magnetic state, whose order, uneven filling of the orbitals or slight distortion can give a site a gradient or an asymmetry that the structure's symmetry forbids. Where it makes a site's atoms differ, the largest is given. An NQR line leaves out the hyperfine field of that order, which would split it.", "The remaining notes are on the crystal's structure and ground state.", "The gap in r²SCAN+U may be too narrow, but a U on Mo or W can also open a gap in a crystal that is really a metal.", "The magnetic orders were compared without spin–orbit coupling, which is strong on W, and can change which is lowest.", "r²SCAN+U can choose the wrong magnetic order, or give one to a crystal that really has none.", "A U can give moments to a compound with one d electron that really has none, as it does the metal SrVO₃, and VO₂, whose ions really pair."], "caution": "The crystal's structure or ground state is in some doubt; see the notes after the results.", "values": {"sites": {"Ba": {"Vzz_1e21_V_per_m2": 2.59, "asymmetry": 0.8, "isotope": "137Ba", "quadrupole_coupling_size_MHz": 14.8, "highest_NQR_line_MHz": 8.13}, "Y": {"Vzz_1e21_V_per_m2": 2.84, "asymmetry": 0.05}, "W": {"Vzz_1e21_V_per_m2": 8.78, "asymmetry": 0.12}, "O1": {"Vzz_1e21_V_per_m2": -2.3, "asymmetry": 0.59, "Vzz_axis": "at 90° to its shortest bond (to W)", "isotope": "17O", "quadrupole_coupling_size_MHz": 1.42, "highest_NQR_line_MHz": 0.403}, "O2": {"Vzz_1e21_V_per_m2": -0.33, "asymmetry": 0.16, "Vzz_axis": "at 20° to its shortest bond (to W)", "isotope": "17O", "quadrupole_coupling_size_MHz": 0.203, "highest_NQR_line_MHz": 0.061}, "O3": {"Vzz_1e21_V_per_m2": -2.29, "asymmetry": 0.73, "Vzz_axis": "along b", "isotope": "17O", "quadrupole_coupling_size_MHz": 1.41, "highest_NQR_line_MHz": 0.391}}}, "structure": {"cell": {"a": 8.467, "b": 8.5, "c": 5.923, "beta": 135.49}, "sites": [["Ba", "4g", 0, 0.2512, 0], ["Y", "2c", 0, 0, 0.5], ["W", "2d", 0, 0.5, 0.5], ["O", "4h", 0, 0.2623, 0.5], ["O", "4i", 0.2496, 0, 0.04], ["O", "4i", 0.2832, 0, 0.5416]], "relaxed_in": "r²SCAN+U (U = 3 eV on W)", "starting_structure": "a calculated one from the Alexandria database"}, "ground_state": {"method": "r²SCAN+U", "program": "dft", "energy_above_hull_meV_per_atom": 0, "magnetic_order": "antiferromagnetic"}, "notes_on_the_results": {"notes": ["By Löwdin's projections, O1's p orbital along the axis of Vzz holds 1.71 electrons, and the two across it 1.65 each on average; O2's p orbital along the axis of Vzz holds 1.65 electrons, and the two across it 1.66 each on average; O3's p orbital along the axis of Vzz holds 1.71 electrons, and the two across it 1.65 each on average. These counts move charge from anions to cations, so they compare only between sites with like neighbours, and to about 0.03 electron. In our tests an imbalance of under 0.2 electron followed the gradient poorly.", "The remaining notes are on the crystal's structure and ground state.", "The lowest calculated mixture of competing phases rests on the fitted energy of W, with which that metal's compounds are usually off by 0.1 eV for each of its atoms, and seldom by over 0.3. Alloys and other metal-rich compounds of W are left out in r²SCAN+U, and one of them might lower the mixture.", "The electrons with a U may settle in several states, and this is the lowest that a search found in this cell."]}, "run_times": {"this_property": ["r²SCAN+U single point with electric field gradients (20 atoms, 150 k-points, spin-polarised): 47 s on 16 vCPUs (AMD EPYC).", "r²SCAN+U single point (20 atoms, 150 k-points, spin-polarised): 64 s on 16 vCPUs (AMD EPYC).", "Together these used 30 vCPU-minutes."]}}